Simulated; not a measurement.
{"title": "On HfF₄(100) with one added HfF₄ unit, one Hf atom takes 2 Me₂amd in exchange for the surface's halide", "sort": "ligand exchange", "process": "A model of a step in thermal atomic layer etching. Materials and reagents are varied systematically, so this pair needn't be a known or workable etch.", "surface": "HfF₄(100) with one added HfF₄ unit. The reacting atom is the added Hf. As prepared it has 6 F as neighbours, of which 2 F are terminal. But the starting surface here is a rebuilt form that a search found, 0.09 eV below the prepared one in r²SCAN+rVV10, in which the Hf atom has 6 F as neighbours.", "notation": "Each energy is that of its equation's right side less the left, so it's negative where energy is released. What isn't in square brackets is a gas. Me₂amd is N,N'-dimethylacetamidinate.", "series": [{"series": "On fluorides and fluorinated surfaces, a metal atom takes 2 Me₂amd in exchange for the surface's halide", "what_changes": "the surface", "here": "HfF₄(100) with one added HfF₄ unit"}, {"series": "On surfaces of HfF₄, a metal atom takes 2 Me₂amd in exchange for the surface's halide", "what_changes": "the face or the site", "here": "HfF₄(100) with one added HfF₄ unit"}, {"series": "On HfF₄(100) with one added HfF₄ unit, one Hf atom takes 2 of an anionic ligand in exchange for the surface's halide", "what_changes": "the ligand", "here": "Me₂amd"}, {"series": "On HfF₄(100) with one added HfF₄ unit, one Hf atom takes one Me₂amd after another", "what_changes": "their number", "here": 2}], "method": {"slab": "The slab was cut from the crystal, at r²SCAN+rVV10's lattice, as a stoichiometric and nonpolar one whose ending the learned potential PET-MAD chose. Both its sides were relaxed in r²SCAN+rVV10 before its lowest atoms were held. One formula unit was then put on top, in the lowest place that the potential found, as a model of a rough surface. A search with that potential then led to a lower form of its top, which DFT confirmed and relaxed. For this record DFT relaxed all but the 54 held atoms of the slab's 165 (Hf₃₃F₁₃₂), in a periodic cell of 12.51 by 12.51 Å at 104° (1.52 nm²) that is 35 Å high.", "dft": "Plane-wave PAW DFT in our DFT code, with a cutoff of 570 eV (around which the plane waves fade out), the Γ point alone, Gaussian smearing of 0.02 eV and a dipole correction. Each gas is one molecule in a box, at the same cutoff. Structures were converged on r²SCAN+rVV10's own forces, to 0.03 eV/Å unless a doubt says otherwise, by our optimiser, in which a learned potential only chooses the next point. Each energy is then a single point with a search for lower electronic states, magnetic ones included. The values in HSE06-D3(BJ), rev-vdW-DF2, RPBE and ωB97M-V are such single points on r²SCAN+rVV10's structures, and not those methods' own minima or saddles. RPBE has no dispersion term, so can put a state that dispersion binds, as it does a large adsorbed molecule, far too high.", "search": "Each changed surface was searched with the potential PET-MAD-S 1.6, learned from r²SCAN without spin, with D3(BJ) added, in 144 to 480 relaxations from random starts, short hot dynamics, ligands placed anew and hops of anions. Only forms in which every ligand is whole and bonded to the reacting atom, and no other metal atom has moved by over 1.6 Å, were counted. Those counts include a deeper search, from new starts and with more moves of anions, for the surface with 2 Me₂amd on its Hf atom and 2 F fewer and the surface without its Hf atom and 4 F. The vacancy was also searched without the limit on moves, which gained 0.1 eV at most. More starts were then made from these states' forms and their relatives' (with other ligands, or more or fewer, on this slab or a like one), and most were first relaxed and ranked with a second learned potential. Such a start led DFT to the given form of [the starting surface] and [the surface with 2 Me₂amd on its Hf atom and 2 F fewer]. This record's counts and times leave out that ranking, and the starts that weren't kept. Molecules' shapes and spins were searched with the learned potential OrbMol-v2. DFT relaxed the lowest one or few of each, and its own lowest is given. A lower form may exist.", "crystal": "The bulk crystal is HfF₄ in the space group C2/c, relaxed in r²SCAN+rVV10, with a 3×3×4 mesh of k-points."}, "known_errors": ["This sort missed our check against the temperatures at which chlorosilanes and TiCl₄ begin to etch fluoride powders, which tests only an order. Over 17 cases, the energy of an atom's whole removal from one flat face in r²SCAN+rVV10 put 28 of 38 like pairs (74%) in the measured order, where the mark was 75% and chance gives 50%. Those cases rest on seven slabs, and no other ligand or sort of surface was tested.", "A search with twice the effort and another seed led DFT to a form of one of the changed surfaces over 0.1 eV lower in 11 of 46 repeated cases (by up to 1.33 eV). Those repeats were made without any deeper search. On halides, slabs with 1.5 to 2.1 times the atoms changed 12 cases' energies by 0.076 eV on average (2.1% of their mean size), and by at most 0.22. VASP, on the same structures and where it found the same total moments, changed 26 cases' energies by 0.035 eV on average (1.3% of their mean size), and by at most 0.18. A finer k-mesh changed 24 cases' energies by 0.007 eV on average (0.2% of their mean size), and by at most 0.08.", "With two or more ligands on the atom, one search alone can miss a far lower form. ", "Molecules and crystals passed our check of the changes between like cases, against measured or tabulated enthalpies, which include the vibrations that these energies lack. r²SCAN+rVV10's mean errors, with their shares of the enthalpies' mean size, were 0.17 eV (5%) for 19 sublimations of halides, 0.10 eV (9%) for 13 gaseous dimers and adducts, 0.31 eV (33%) for 9 gas reactions that each exchange two to four F for Cl (half of it from InF₃ alone) and 0.33 eV (35%) for 4 reactions that form gaseous acetylacetonates. In the first two groups its values mostly lie above the enthalpies. On r²SCAN+rVV10's structures the four shares were 4, 8, 50 and 52% in HSE06-D3(BJ); 11, 10, 39 and 46% in rev-vdW-DF2; 43, 42, 41 and 53% in RPBE; 4, 5, 35 and 24% in ωB97M-V.", "Energies are electronic ones, extrapolated to no smearing, with no zero-point, thermal or entropy terms and no spin–orbit coupling. They hold for this slab and coverage, and the slab's size wasn't varied for this case.", "These are differences between minima. No barrier was calculated, nor any decomposition of the ligands, and each gas is the one written molecule, though some would condense or form larger ones."], "values": [{"quantity": "energy to take up the last ligand from its acid", "definition": "[the surface with 1 Me₂amd on its Hf atom and 1 F fewer] + H(Me₂amd) → [the surface with 2 Me₂amd on its Hf atom and 2 F fewer] + HF", "eV": {"r²SCAN+rVV10": -0.2, "HSE06-D3(BJ)": -0.37, "rev-vdW-DF2": -0.21, "RPBE": 0.54, "ωB97M-V": -0.27}, "agreement": "The 4 methods with dispersion agree on the sign, and span 0.17 eV, or 85% of r²SCAN+rVV10's value. RPBE, without dispersion, has the opposite sign to r²SCAN+rVV10."}, {"quantity": "energy for the atom to leave with its ligands", "definition": "[the surface with 2 Me₂amd on its Hf atom and 2 F fewer] → [the surface without its Hf atom and 4 F] + HfF₂(Me₂amd)₂", "eV": {"r²SCAN+rVV10": 3.57, "HSE06-D3(BJ)": 3.27, "rev-vdW-DF2": 2.82, "RPBE": 0.33, "ωB97M-V": 3.63}, "agreement": "The 4 methods with dispersion agree on the sign, and span 0.81 eV, or 23% of r²SCAN+rVV10's value. RPBE, without dispersion, has the same sign as r²SCAN+rVV10."}, {"quantity": "energy for the atom to leave as its plain halide", "definition": "[the starting surface] → [the surface without its Hf atom and 4 F] + HfF₄", "eV": {"r²SCAN+rVV10": 2.21, "HSE06-D3(BJ)": 1.61, "rev-vdW-DF2": 1.27, "RPBE": -0.78, "ωB97M-V": 2.27}, "agreement": "The 4 methods with dispersion agree on the sign, and span 1.00 eV, or 45% of r²SCAN+rVV10's value. RPBE, without dispersion, has the opposite sign to r²SCAN+rVV10."}, {"quantity": "energy of the whole removal from this site", "definition": "[the starting surface] + 2 H(Me₂amd) → [the surface without its Hf atom and 4 F] + HfF₂(Me₂amd)₂ + 2 HF", "eV": {"r²SCAN+rVV10": 2.86, "HSE06-D3(BJ)": 2.13, "rev-vdW-DF2": 1.98, "RPBE": 0.44, "ωB97M-V": 2.79}, "agreement": "The 4 methods with dispersion agree on the sign, and span 0.88 eV, or 31% of r²SCAN+rVV10's value. RPBE, without dispersion, has the same sign as r²SCAN+rVV10."}, {"quantity": "energy of the whole removal from the bulk crystal", "definition": "[one Hf atom's share of the bulk crystal] + 2 H(Me₂amd) → HfF₂(Me₂amd)₂ + 2 HF", "eV": {"r²SCAN+rVV10": 3.37, "HSE06-D3(BJ)": 2.91, "rev-vdW-DF2": 2.69, "RPBE": 1.71, "ωB97M-V": 3.3}, "agreement": "The 4 methods with dispersion agree on the sign, and span 0.68 eV, or 20% of r²SCAN+rVV10's value. RPBE, without dispersion, has the same sign as r²SCAN+rVV10."}], "notes": ["HSE06-D3(BJ), rev-vdW-DF2 and above all RPBE put the prepared surface below the rebuilt one, which shifts their values wherever only one side is rebuilt."], "states": {"about": "All of these are r²SCAN+rVV10's, unless a key names another method. An atom's number is its place in the cell, and a bonded neighbour is any atom within about 1.3 times the sum of the covalent radii. A slab's gap and edges are those of the whole thin slab at its k-points, surface states and underside included, so they aren't the material's own. Where a molecule has no bound empty level, its LUMO is a state of its box. The dipole is the whole cell's, and is positive where its positive end is on top. Numbers differ from state to state. Positions are those of the reacting atom, its ligands and their bonded neighbours, or of the atoms around a vacancy, with the vacuum along +z.", "each": [{"state": "the starting surface", "formula": "Hf₃₃F₁₃₂", "other_starts_relaxed_by_dft_lie_higher_by_eV": [0.09], "bonded_neighbours_Å": {"Hf161": "F165 1.88, F150 1.98, F163 2.03, F162 2.05, F144 2.06, F164 2.07"}, "bonds_that_tie_it_to_the_surface_Å": {"Hf161": [1.98, 2.03, 2.05, 2.06, 2.07]}, "bader_charges_e": {"Hf161": 2.91}, "gap_eV": {"r²SCAN+rVV10": 5.83, "HSE06-D3(BJ)": 7.43}, "band_edges_from_the_vacuum_eV": {"r²SCAN+rVV10": {"highest_filled": -10.15, "lowest_empty": -4.32}, "HSE06-D3(BJ)": {"highest_filled": -11.32, "lowest_empty": -3.89}}, "dipole_e_Å": 0.37, "positions_Å": "F144 2.66 -0.51 17.29; F150 2.11 -2.61 18.68; Hf161 2.89 -0.89 19.29; F162 3.44 1.08 19.09; F163 0.98 -0.21 19.30; F164 4.79 -1.47 18.71; F165 3.14 -1.11 21.14"}, {"state": "the surface with 1 Me₂amd on its Hf atom and 1 F fewer", "formula": "Hf₃₃C₄H₉N₂F₁₃₁", "other_starts_relaxed_by_dft_lie_higher_by_eV": [0.04, 0.27, 0.37], "bonded_neighbours_Å": {"Hf161": "F162 1.90, F150 2.11, F163 2.17, F144 2.19, F164 2.27, N169 2.13, N165 2.13, C167 2.57"}, "bonds_that_tie_it_to_the_surface_Å": {"Hf161": [2.11, 2.17, 2.19, 2.27]}, "ligands'_bonds_to_metal_atoms_Å": ["Me₂amd: N165–Hf161 2.13, C167–Hf161 2.57, N169–Hf161 2.13"], "rise_from_its_starting_place_Å": 0.5, "bader_charges_e": {"Hf161": 2.79, "N165": -1.34, "N169": -1.34, "sum over the ligands": -0.44}, "gap_eV": {"r²SCAN+rVV10": 2.05, "HSE06-D3(BJ)": 3.06}, "dipole_e_Å": 0.78}, {"state": "the surface with 2 Me₂amd on its Hf atom and 2 F fewer", "formula": "Hf₃₃C₈H₁₈N₄F₁₃₀", "other_starts_relaxed_by_dft_lie_higher_by_eV": [0.2, 0.35, 0.36, 0.69], "bonded_neighbours_Å": {"Hf160": "F161 1.91, F144 2.14, F162 2.17, N168 2.14, N164 2.16, N179 2.30, N183 2.36, C166 2.60, C181 2.69"}, "bonds_that_tie_it_to_the_surface_Å": {"Hf160": [2.14, 2.17]}, "ligands'_bonds_to_metal_atoms_Å": ["Me₂amd: N164–Hf160 2.16, C166–Hf160 2.60, N168–Hf160 2.14", "Me₂amd: N179–Hf160 2.30, C181–Hf160 2.69, N183–Hf24 2.25, N183–Hf160 2.36"], "rise_from_its_starting_place_Å": 1.32, "bader_charges_e": {"Hf160": 2.69, "N164": -1.34, "N168": -1.36, "N179": -1.33, "N183": -1.33, "sum over the ligands": -0.93}, "gap_eV": {"r²SCAN+rVV10": 2.44, "HSE06-D3(BJ)": 3.45}, "band_edges_from_the_vacuum_eV": {"r²SCAN+rVV10": {"highest_filled": -5.57, "lowest_empty": -3.12}, "HSE06-D3(BJ)": {"highest_filled": -6.15, "lowest_empty": -2.7}}, "dipole_e_Å": 1.39, "positions_Å": "Hf24 2.94 2.58 17.79; F144 3.29 0.70 18.57; Hf160 2.67 0.59 20.62; F161 1.91 1.22 22.25; F162 0.84 0.32 19.49; N164 4.29 -0.71 21.20; C165 5.72 -0.79 21.40; C166 3.50 -1.80 21.23; C167 3.99 -3.18 21.52; N168 2.24 -1.48 20.95; C169 1.11 -2.36 21.14; H170 6.24 -0.25 20.61; H171 6.00 -0.35 22.36; H172 6.08 -1.81 21.37; H173 4.54 -3.20 22.46; H174 4.67 -3.49 20.72; H175 3.15 -3.87 21.56; H176 0.21 -1.85 20.78; H177 1.20 -3.29 20.59; H178 0.96 -2.58 22.20; N179 4.24 2.27 20.71; C180 5.49 2.56 21.40; C181 3.33 3.20 20.66; C182 3.41 4.51 21.35; N183 2.24 2.80 19.91; C184 0.97 3.49 20.17; H185 6.18 1.74 21.26; H186 5.96 3.46 21.00; H187 5.32 2.70 22.48; H188 4.40 4.94 21.20; H189 2.67 5.22 20.98; H190 3.26 4.36 22.42; H191 0.89 4.44 19.63; H192 0.13 2.87 19.87; H193 0.85 3.69 21.24"}, {"state": "H(Me₂amd)", "formula": "C₄H₁₀N₂", "other_starts_relaxed_by_dft_lie_higher_by_eV": [0.05], "bonded_neighbours_Å": {"H1": "N2 1.00"}, "bader_charges_e": {"H1": 0.39, "N6": -1.24}}, {"state": "HF", "formula": "HF", "bonded_neighbours_Å": {"H1": "F2 0.92"}, "bader_charges_e": {"H1": 0.72, "F2": -0.72}}, {"state": "the surface without its Hf atom and 4 F", "formula": "Hf₃₂F₁₂₈", "other_starts_relaxed_by_dft_lie_higher_by_eV": [0.29], "bonded_neighbours_Å": {"F144": "Hf24 1.88", "F149": "Hf32 1.87", "F160": "Hf29 1.87", "Hf24": "F144 1.88, F145 1.91, F123 2.11, F118 2.12, F132 2.16, F117 2.19, F133 2.23", "Hf25": "F143 1.87, F133 2.01, F119 2.02, F110 2.02, F124 2.04, F116 2.11", "Hf32": "F149 1.87, F111 2.06, F138 2.06, F135 2.07, F115 2.09, F140 2.13, F137 2.18", "Hf27": "8 F at 2.06 to 2.13"}, "gap_eV": {"r²SCAN+rVV10": 6.04, "HSE06-D3(BJ)": 7.61}, "dipole_e_Å": 0.0, "positions_Å": "Hf24 2.93 2.69 17.87; Hf25 -0.49 0.46 17.83; Hf27 2.47 -0.37 15.09; Hf32 2.19 -4.04 16.97; F144 3.65 1.93 19.43; F149 2.15 -3.84 18.83; F160 5.85 -2.02 18.85"}, {"state": "HfF₂(Me₂amd)₂", "formula": "HfC₈H₁₈N₄F₂", "bonded_neighbours_Å": {"Hf1": "F2 1.92, F3 1.93, N8 2.19, N19 2.19, N4 2.25, N23 2.25, C6 2.67, C21 2.67"}, "bader_charges_e": {"Hf1": 2.71, "F2": -0.73, "F3": -0.73, "N4": -1.35, "N8": -1.34, "N19": -1.34, "N23": -1.35}, "homo_lumo_gap_eV": {"r²SCAN+rVV10": 3.84, "HSE06-D3(BJ)": 4.8}, "positions_Å": "Hf1 10.60 8.85 10.32; F2 11.18 9.82 11.89; F3 11.46 7.17 10.69; N4 10.42 10.70 9.06; C5 9.69 11.93 8.90; C6 11.40 10.33 8.25; C7 11.88 11.10 7.06; N8 11.94 9.16 8.62; C9 13.00 8.53 7.87; H10 8.94 11.99 9.69; H11 9.16 11.98 7.94; H12 10.32 12.82 8.98; H13 11.70 10.51 6.15; H14 12.95 11.26 7.12; H15 11.37 12.06 6.96; H16 12.71 8.33 6.83; H17 13.91 9.13 7.85; H18 13.24 7.58 8.34; N19 8.53 8.91 11.05; C20 7.72 9.43 12.11; C21 8.02 8.24 10.01; C22 6.56 7.94 9.89; N23 8.95 7.90 9.13; C24 8.67 7.14 7.94; H25 8.36 9.94 12.83; H26 7.18 8.64 12.65; H27 6.97 10.16 11.76; H28 5.99 8.87 9.88; H29 6.33 7.37 9.00; H30 6.23 7.37 10.77; H31 7.97 7.65 7.27; H32 8.26 6.15 8.17; H33 9.60 6.99 7.40"}, {"state": "HfF₄", "formula": "HfF₄", "bonded_neighbours_Å": {"Hf1": "F5 1.89, F2 1.89, F4 1.89, F3 1.89"}, "bader_charges_e": {"Hf1": 2.78, "F5": -0.69}}]}, "run_times": ["r²SCAN+rVV10 relaxation in our DFT code, with the learned potential PET-MAD choosing the steps, 15 runs (160 to 193 atoms): 95 to 565 s each on 16 vCPUs (AMD EPYC, AMD EPYC 9755, Intel Xeon).", "r²SCAN+rVV10 single point in our DFT code, with a search for lower electronic states, 15 runs (160 to 193 atoms): 277 to 812 s each on 16 vCPUs (AMD EPYC, AMD EPYC 9755, Intel Xeon, Intel Xeon 6975P-C).", "search for low forms with the learned potential PET-MAD and D3(BJ), 7 runs (160 to 193 atoms): 2,197 to 6,766 s each on 16 vCPUs (AMD EPYC, Intel Xeon).", "search for low forms with the learned potential PET-MAD and D3(BJ) (165 atoms): 3,298 s on 32 vCPUs (AMD EPYC).", "rev-vdW-DF2 single point in our DFT code, with a search for lower electronic states, 5 runs (160 to 193 atoms): 113 to 382 s each on 16 vCPUs (AMD EPYC, AMD EPYC 9755, Intel Xeon).", "RPBE single point in our DFT code, with a search for lower electronic states, 5 runs (160 to 193 atoms): 76 to 282 s each on 16 vCPUs (AMD EPYC, AMD EPYC 9755).", "HSE06-D3(BJ) single point in our DFT code, with a search for lower electronic states, 3 runs (165 to 193 atoms): 26 to 43 s each on one H100.", "ωB97M-V single point in our DFT code, with a search for lower electronic states, 3 runs (165 to 193 atoms): 83 to 93 s each on one H100.", "search for a molecule's low forms with the learned potential OrbMol-v2, 4 runs (2 to 33 atoms): 16 to 343 s each on 8 vCPUs (AMD EPYC, Intel Xeon).", "r²SCAN+rVV10 relaxation of a molecule in our DFT code, with the learned potential OrbMol-v2 choosing the steps, 5 runs (2 to 33 atoms): 12 to 128 s each on 16 vCPUs (AMD EPYC).", "r²SCAN+rVV10 single point of a molecule in our DFT code, with a search for lower electronic states, 4 runs (2 to 16 atoms): 32 to 57 s each on 8 vCPUs (AMD EPYC).", "rev-vdW-DF2 single point of a molecule in our DFT code, with a search for lower electronic states, 3 runs (2 to 16 atoms): 18 to 47 s each on 8 vCPUs (AMD EPYC).", "RPBE single point of a molecule in our DFT code, with a search for lower electronic states, 3 runs (2 to 16 atoms): 9 to 29 s each on 8 vCPUs (AMD EPYC).", "HSE06-D3(BJ) single point of a molecule in our DFT code, with a search for lower electronic states (16 atoms): 27 s on 16 vCPUs (AMD EPYC).", "ωB97M-V single point of a molecule in our DFT code, with a search for lower electronic states (16 atoms): 129 s on 16 vCPUs (AMD EPYC).", "HSE06-D3(BJ) single point of a molecule in our DFT code, with a search for lower electronic states (2 atoms): 19 s on 8 vCPUs (AMD EPYC).", "ωB97M-V single point of a molecule in our DFT code, with a search for lower electronic states (2 atoms): 66 s on 8 vCPUs (AMD EPYC).", "HSE06-D3(BJ) single point in our DFT code, with a search for lower electronic states, 2 runs (160 atoms): 26 to 27 s each on one H200.", "ωB97M-V single point in our DFT code, with a search for lower electronic states, 2 runs (160 atoms): 71 to 72 s each on one H200.", "r²SCAN+rVV10 single point of a molecule in our DFT code, with a search for lower electronic states (33 atoms): 122 s on 16 vCPUs (AMD EPYC).", "rev-vdW-DF2 single point of a molecule in our DFT code, with a search for lower electronic states (33 atoms): 57 s on 16 vCPUs (AMD EPYC).", "RPBE single point of a molecule in our DFT code, with a search for lower electronic states (33 atoms): 50 s on 16 vCPUs (AMD EPYC).", "HSE06-D3(BJ) single point of a molecule in our DFT code, with a search for lower electronic states, 2 runs (5 to 33 atoms): 11 to 15 s each on one H200.", "ωB97M-V single point of a molecule in our DFT code, with a search for lower electronic states (33 atoms): 50 s on one H200.", "ωB97M-V single point of a molecule in our DFT code, with a search for lower electronic states (5 atoms): 17 s on one H100.", "r²SCAN+rVV10 single point of the bulk crystal in our DFT code, with a search for lower electronic states (30 atoms): 32 s on 16 vCPUs (AMD EPYC).", "rev-vdW-DF2 single point of the bulk crystal in our DFT code, with a search for lower electronic states (30 atoms): 13 s on 16 vCPUs (AMD EPYC).", "RPBE single point of the bulk crystal in our DFT code, with a search for lower electronic states (30 atoms): 12 s on 16 vCPUs (AMD EPYC).", "HSE06-D3(BJ) single point of the bulk crystal in our DFT code, with a search for lower electronic states (30 atoms): 26 s on one H200.", "ωB97M-V single point of the bulk crystal in our DFT code, with a search for lower electronic states (30 atoms): 43 s on one H200."]}